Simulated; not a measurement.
{"formula": "SrCa2Pd7Pt2", "space_group": "R-3m", "property": "optical response and colour of a metal", "method": {"name": "r²SCAN", "program": "dft", "known_error": "In our tests on 21 metals, its reflectance near 633 nm missed the measured one by 4 percentage points in the median, but by 19 to 28 in copper, TiN and AuAl₂, and in an earlier test by 38 in VN."}, "notes": ["The spectrum is that of independent particles, without local fields or spin–orbit coupling. The free electrons' damping isn't calculated, but taken as 0.1 eV. The transitions between bands are smeared by 0.1 eV, and their lifetimes, which would smooth peaks and dips, are left out.", "A reflectance is a flat surface's at normal incidence, and the colour is that of its mirror reflection in daylight. They and ε are means over polarisations. The film is free-standing and has that mean ε, and the sunlight is AM1.5G. The sphere is far smaller than the wavelength, and a value for a range is a mean over photon energy.", "The lowest plasmon is taken as the first energy at which ε₁ rises through zero with an ε₂ under 2, or under 5 if that zero is sharp. The strongest peak of energy loss can lie far higher. Over 8 eV ε₁ often grazes zero, so the plasmon can be many eV wide, and another zero could have counted. Its energy hasn't been tested against measurement."], "structure": {"cell": {"a": 5.432, "c": 26.276}, "sites": [["Sr", "3a", 0, 0, 0], ["Ca", "6c", 0, 0, 0.1404], ["Pd", "3b", 0, 0, 0.5], ["Pd", "18h", 0.1652, 0.8348, 0.2491], ["Pt", "6c", 0, 0, 0.3327]], "relaxed_in": "r²SCAN", "starting_structure": "a calculated one from the Open Quantum Materials Database"}, "values": {"unscreened_plasma_energy_of_free_electrons_eV": 3.01, "least_unscreened_plasma_energy_over_polarisations_eV": 2.84, "polarisation_of_plasmon_and_onset": "none, as they are those of the mean ε", "lowest_plasmon_eV": 8.61, "interband_onset_eV": null, "reflectance_percent": {"450 nm": 54, "550 nm": 59, "633 nm": 61, "650 nm": 61}, "permittivity_at_633_nm": {"ε1": -7.1, "ε2": 21}, "interband_ε2": {"0.5 eV": 50, "0.75 eV": 47, "1 eV": 48, "1.25 eV": 36, "1.5 eV": 24, "2 eV": 20, "3 eV": 9.9, "5 eV": 5.2}, "plasmonic_quality_−ε1/ε2_at_633_nm": 0.34, "colour_CIELAB": {"L*": 81, "a*": 0, "b*": 5, "C*": 5}, "sunlight_absorbed_by_an_opaque_piece_percent": 39, "daylight_through_a_10_nm_film_percent": 25, "width_of_hyperbolic_range_eV": 0.0, "absorption_of_a_small_sphere_in_water_um2_per_um3": {"400 to 700 nm": 19, "700 to 1350 nm": 4.9}, "mean_interband_ε2_from_800_to_2500_nm": 41}, "ground_state": {"method": "r²SCAN", "program": "dft", "energy_above_hull_meV_per_atom": 76, "magnetic_order": "none"}, "notes_on_the_results": {"notes": ["The free electrons' plasma energy is 3.01 eV (3.1 across c and 2.8 along c). The mean ε₁ first rises through zero at 0.69 eV, but with an ε₂ of 50 that is too damped to count as a plasmon. The lowest zero that is sharp, or has little loss, is the plasmon at 8.61 eV.", "The mean ε₂ of the transitions between bands is already over 1 at 0.3 eV, the lowest energy that is looked at, so no onset is given. A clear window, in which it stays under 1 just above the plasmon, is looked for only where the plasmon lies under 5 eV.", "At 633 nm, depending on the polarisation, it reflects 58% across c and 68% along c, a contrast of 10 points.", "The absorption of a small sphere of it in water has no strong, clear peak between 0.5 and 5 eV, but rises to 96 μm² per μm³ by 5 eV. The sphere's plasmon needs ε₁ near −3.5 and a small ε₂.", "From 0.57 eV to 0.98 eV, ε₁ is negative for one polarisation and positive for another. But to count as hyperbolic it has to be larger in size than ε₂ in both, and no such range is 0.05 eV wide. Within that stretch it comes nearest at 0.65 eV, where ε is −7.5 + 46i across c and 9.1 + 59i along c."]}, "run_times": {"this_property": ["r²SCAN single point with independent-particle optics (12 atoms, 256 k-points, 223 bands, k·p interpolation between the k-points): 1.9 min on 4 vCPUs (AMD EPYC)."]}}